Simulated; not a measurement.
{"formula": "Cu2SiSeS2", "space_group": "Imm2", "property": "point defect", "of": {"defect": "F on Se's site"}, "method": {"name": "r²SCAN supercell at one k-point, searched from several starting structures in PBEsol, corrected for its size, and set against HSE06's band edges", "program": "VASP 6.6.1, with our DFT code for the band edges and the permittivity, and pydefect 0.10.1 for the correction", "known_error": "Twenty donors' levels were 0.15 eV from measured ones on average, but the seven deeper than 0.1 eV were 0.4 off and the worst 1.4; formation energies were 0.5 eV off for Schottky and Frenkel pairs, nearly all in halides, and a like calculation of neutral oxygen vacancies was 0.8 eV off."}, "notes": ["Charges from +1 to −1 were calculated, in a supercell of 54 atoms whose images lie 11.1 Å apart. There, at one mean-value k-point, away from Γ, VASP relaxed nine defect structures with PBEsol, and then, with r²SCAN, the best at each charge that the defect held. A relaxation stops, often at its first step in the second functional, once it is predicted to gain under 4 meV more in the first or 8 meV in the second, and that gain is counted. One that runs out of steps may have up to 50 meV left. The size correction (after Kumagai and Oba) uses a static permittivity of 9.8 to 12.5 by axis.", "F₂ is taken as no richer than at 1000 K and 1 bar, and all else is at 0 K.", "Only the nearest neighbours are listed, so longer bonds may be left out.", "The remaining notes are on the crystal's structure and ground state.", "r²SCAN puts Cu's and Ag's filled d levels too high, so such a compound's gap is typically 0.6 to 1.1 eV too narrow, and can close."], "caution": "Some of these results are doubtful; see the notes after them.", "values": {"host_band_gap_eV": 1.26, "stable_charges": [1, -1], "transition_levels": [{"charges": "+1/-1", "above_valence_band_eV": 0.59, "below_conduction_band_eV": 0.68}], "formation_energy_with_fermi_level_at_valence_band_top_eV": {"+1": 1.18, "0": 2.07, "-1": 2.35}, "formation_energy_with_fermi_level_in_mid_gap_eV": 1.72, "growth_for_these_energies": {"favours_the_defect": "most", "chemical_potentials_from_elements_at_0_K_eV": {"F": -4.14, "Se": -0.62}, "in_equilibrium_with": ["solid Cu₄Si from our own calculations", "solid Cu₅Si₂S₇ (structure by analogy)", "solid SiSe₂ (structure by analogy)", "solid SiF₄ from the Materials Project"]}, "capture_of_a_carrier": {"charge_before": 0, "captures": "hole", "zero_phonon_line_eV": 0.89, "relaxation_energy_eV": 0.17, "mean_phonon_energy_meV": 29, "huang_rhys_factor": 5.9, "classical_barrier_to_nonradiative_capture_eV": 0.77, "emission_peak_if_radiative_eV": 0.72, "emission_width_at_300_K_eV": 0.23}}, "structure": {"cell": {"a": 3.745, "b": 11.056, "c": 5.371}, "sites": [["Cu", "4d", 0, 0.3252, 0], ["Si", "2a", 0, 0, 0.0602], ["Se", "2b", 0, 0.5, 0.2856], ["S", "4d", 0, 0.1631, 0.2632]], "relaxed_in": "r²SCAN", "starting_structure": "a calculated one, made by putting other elements into a structure from the Materials Project or the Crystallography Open Database and relaxing it with the learned potential PET-OMat"}, "ground_state": {"method": "r²SCAN", "program": "our DFT code", "energy_above_hull_meV_per_atom": 5, "magnetic_order": "none"}, "notes_on_the_results": {"notes": ["Aligned by the mean electrostatic potential, HSE06's valence-band top lies 0.69 eV below r²SCAN's, and its conduction-band bottom 0.07 eV above r²SCAN's, whose gap is 0.50 eV with the supercell's settings. Unless it is said below, a deep level stays put while those edges move, so its depth changes by that edge's shift.", "The level (+1/−1) takes more than one electron at once (negative U), and there the charge 0 lies 0.30 eV higher.", "At a charge of +1, it has 1 Si at 1.61 Å, where Se had 2 Si at 2.38 Å and 2 Cu at 2.47 Å (of which 2 Cu are now 3.30 to 3.38 Å away and 1 Si is now 3.66 Å away), and lies 0.8 Å off the site, and one Si atom has moved 0.9 Å away from the defect's site. At a charge of −1, it has 1 Si at 1.62 Å, where Se had 2 Si at 2.38 Å and 2 Cu at 2.47 Å (of which 2 Cu are now 3.09 to 3.21 Å away and 1 Si is now 3.20 Å away), and lies 1.0 Å off the site, and one Si atom has moved 1.0 Å towards the defect's site.", "These energies put the crystal 5 meV per atom above its competing phases of other formulas, which is within the functional's error, so it is taken as level with them, which narrows the chemical potentials' range or fixes them.", "At a charge of 0 the defect can capture a hole from the valence-band top, which frees 0.89 eV. The atoms then move, by 2.1 amu^½ Å in mass-weighted distance, and give 0.17 eV to phonons, so the emission peaks at 0.72 eV. By the forces that set off that motion, the phonons' mean energy is 29 meV, and so the Huang–Rhys factor is 5.9. That makes the band 0.16 eV wide at half its height in the cold, and 0.23 eV at 300 K. The two states' parabolas cross 0.77 eV up, which is the classical barrier to capture without light. Any error in HSE06's gap passes into these energies. This capture is at the level (+1/0), 0.89 eV above the valence-band top and 0.37 eV below the conduction-band bottom. That isn't among the levels above, since the state at a charge of 0 misses being stable by 0.30 eV where it comes nearest. In that state, with one unpaired electron and 68% of the atoms' spin on one Si, two Cu and two S, it has 1 Si at 1.61 Å, where Se had 2 Si at 2.38 Å and 2 Cu at 2.47 Å (of which 2 Cu are now 3.32 Å away and 1 Si is now 3.89 Å away), and lies 0.8 Å off the site, and one Si atom has moved 1.1 Å away from the defect's site. Stiff modes rule the phonons' mean energy, so the Huang–Rhys factor is a lower bound. In our tests in GaN, this method's emission peaks were 0.15 to 0.9 eV too low.", "Another form of this crystal is 5 meV per atom lower, so this one may be unstable to a distortion that this supercell can't hold."]}, "run_times": {"this_property": ["Our DFT code, r²SCAN single point (6 atoms, 72 k-points): 6 s on 4 vCPUs (Intel Xeon 6975P-C).", "Our DFT code, HSE06 single point with band energies (6 atoms, 135 k-points, bands at 1 k-point): 36 s on 16 vCPUs (AMD EPYC).", "Our DFT code, r²SCAN single point with band energies (6 atoms, 243 k-points, bands at 4 k-points): 10 s on 4 vCPUs (AMD EPYC).", "Our DFT code, r²SCAN DFPT Γ-point phonons, permittivity and Born charges with their ground state (6 atoms, 320 k-points, further k-points of its own for the field's response): 2.4 min on 4 vCPUs (Intel Xeon 6975P-C).", "pydefect, finite-size charge corrections, 10 runs: 2 to 3 s each on 4 vCPUs, summing to 22 s.", "Its runs, timed or not, include those on the perfect crystal, and any on an element, but not those behind its hull of competing phases."]}}